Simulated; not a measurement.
{"formula": "Cu3OF5", "space_group": "P-1", "property": "altermagnetism and spin splitting", "method": {"name": "r²SCAN", "program": "dft", "known_error": "Its classing of a given order agreed with a second analysis for all 137 antiferromagnets in our tests, so it is as sure as the calculated order and structure."}, "notes": ["The remaining notes are on the crystal's structure and ground state.", "r²SCAN can choose the wrong magnetic order, or give one to a crystal that really has none."], "caution": "The crystal's structure or ground state is in some doubt; see the notes after the results.", "values": {"is_altermagnet": false, "largest_spin_moment_within_a_sphere_μB": 0.97}, "structure": {"cell": {"a": 5.265, "b": 5.647, "c": 7.113, "alpha": 78.88, "beta": 75.46, "gamma": 73.93}, "sites": [["Cu", "1a", 0, 0, 0], ["Cu", "1b", 0, 0, 0.5], ["Cu", "2i", 0.3124, 0.3042, 0.1569], ["Cu", "2i", 0.3433, 0.3437, 0.6712], ["O", "2i", 0.0904, 0.0865, 0.2073], ["F", "2i", 0.014, 0.5935, 0.1742], ["F", "2i", 0.2347, 0.2069, 0.4922], ["F", "2i", 0.2995, 0.7109, 0.4876], ["F", "2i", 0.3612, 0.9698, 0.8625], ["F", "2i", 0.4595, 0.4773, 0.8455]], "relaxed_in": "r²SCAN", "starting_structure": "a calculated one from the Materials Project"}, "ground_state": {"method": "r²SCAN", "program": "dft", "energy_above_hull_meV_per_atom": 81, "magnetic_order": "antiferromagnetic"}, "notes_on_the_results": {"notes": ["In the calculated order, spins are opposed in all of the Cu2–Cu3 pairs at 3.09 Å and in all of the Cu4–Cu4 pairs at 3.12 Å. An element's sites are numbered as they come in the structure. The real crystal's pattern can be another.", "It isn't an altermagnet, since a translation takes one spin's atoms to the other's, which makes the two spins' bands the same at every k-point. None of the orders that were searched is one.", "The remaining notes are on the crystal's structure and ground state.", "Another structure of this formula, one from the Materials Project in space group P-1 too but with its atoms arranged differently, lies 10 meV per atom below the crystal.", "Without a U, the gap in r²SCAN of a compound with moments on an open d shell can be several times too narrow."]}}